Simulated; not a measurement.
{"material": "amorphous Nb₁O₁.₅₂N₀.₆₅ on monolayer MoTe₂", "family": "amorphous insulators on monolayer channels", "design": {"channel": "MoTe2", "host": "Nb", "guest": null, "share": 0.5, "nitrogen": 0.3}, "what": "one periodic stack of amorphous Nb₁O₁.₅₂N₀.₆₅ and monolayer MoTe₂, with two interfaces", "formula": "Mo12Nb44H8N30O69Te24", "method": "A stack is periodic, with one perfect trigonal prismatic sheet of 12 formula units between the two faces of a film of the insulator. The film was melted and quenched alone by the learned potential PET-MAD, with every mass set to 25 u, and four hydrogens on each face, which extra anions balance (two H₂O in an oxide). Restraints kept it within 21 Å, the anions apart, and each hydrogen on an anion near its face. That potential, with D3's dispersion, laid the sheet on the film and set the stack's height. Then r²SCAN+rVV10 relaxed its atoms for up to about eight steps at Γ, and r²SCAN at one other k-point lined up the sheet and the film's middle by the potentials at their atoms. The insulator's edges are medians over 6 cells of the glass alone, which PET-MAD quenched and r²SCAN relaxed. They are from PBE0 with 1/ε∞ of exact exchange, in one snapshot of PET-MAD's zero-point and 300 K vibrations. The sheet is cut from the 2H crystal, as r²SCAN+rVV10 relaxes that. Its edges are the free sheet's in HSE06, each moved as spin–orbit coupling moves r²SCAN's. The code is our DFT code, but for the crystal, the spin–orbit shifts and the glass's ε∞, which are VASP's.", "check_against_measurements": {"summary": "This method failed its check, against 20 barriers for holes by photoemission on MoS₂ and WS₂ of one or more layers. A change of insulator was 1.31 eV off (root mean square), where 0.5 was allowed and predicting no change gives 1.28. The values were 1.0 eV off, and the worst, one each of TiO₂ and ZnO, 2.5 eV. Three changes of channel on silica were 0.95 eV off, against 0.57. Six conduction edges by internal photoemission were from 0.4 eV too low to 1.4 eV too high. These figures are from before hydrogen was tethered to the anions in the melt. The channel's gap, which the barrier for electrons subtracts, is unchecked, as are the density, the permittivity and the bonds.", "properties": {}}, "caveats": ["The barriers rest on the dipoles of the film's faces, which the potential and the assumed amount of hydrogen set, and the standard errors leave that out. The potential feels no long-range field, and nothing keeps a film unpolarised. So a stack's barriers are for the film's middle, between faces whose own can differ by 2 eV. An insulator that is grown on a sheet may meet it quite differently, and its screening of the sheet's gap isn't included.", "A stack has a gap if r²SCAN gives it over 0.3 eV at its one k-point. The others are averaged in, and the mean is unsound if they are the majority.", "By our own rule, a cell is partly crystallised if its cations' strongest Bragg peak is over half a perfect crystal's. Glassy ones have 0.15 to 0.4 of it, and some lie between.", "The hybrid's gaps of these glasses can miss those of real films by about 2 eV either way. Silica's is 9.9 eV against a measured 8.9 (Afanas'ev and Stesmans, 2000).", "The quick quench leaves defects in some films, such as molecules of water, or silicon with under four anions."], "this_stack": {"electron_barrier_ev": -0.48, "hole_barrier_ev": 2.711, "r2scan_gap_at_one_k_point_ev": 0.36}, "mean_of_all_stacks": {"electron_barrier_ev": -0.351, "hole_barrier_ev": 2.582, "percent_with_a_gap": 81.25}, "partly_crystallised": false, "strongest_bragg_peak_of_the_cations": 0.232, "closest_pair_across_without_hydrogen": {"atoms": "Te–O", "angstrom": 2.97}, "hydrogens_on_no_anion": 0, "oxygens_with_two_or_more_hydrogens": 1, "quench_ps": 13.8, "structure_from_learned_potential": {"lattice_angstrom": [[12.271, 0.0, 0.0], [-6.135, 10.627, 0.0], [0.0, 0.0, 26.125]], "sites_fractional": [["Mo", 0.1441, 0.6469, 0.0683], ["Te", 0.8121, 0.3141, 0.9991], ["Te", 0.8107, 0.3118, 0.1373], ["Mo", 0.3111, 0.9801, 0.0674], ["Te", 0.9776, 0.6469, 0.9998], ["Te", 0.9778, 0.6461, 0.1379], ["Mo", 0.1447, 0.1472, 0.0682], ["Te", 0.8114, 0.8132, 0.9994], ["Te", 0.8102, 0.8133, 0.1375], ["Mo", 0.3122, 0.4804, 0.0679], ["Te", 0.9756, 0.1443, 1.0], ["Te", 0.9775, 0.1465, 0.1368], ["Mo", 0.4757, 0.812, 0.0662], ["Te", 0.1441, 0.4796, 0.9997], ["Te", 0.145, 0.4791, 0.1365], ["Mo", 0.4788, 0.3144, 0.068], ["Te", 0.1432, 0.9794, 0.9997], ["Te", 0.1454, 0.9807, 0.1367], ["Mo", 0.6448, 0.6473, 0.0682], ["Te", 0.3124, 0.3133, 0.9997], ["Te", 0.3123, 0.3144, 0.1369], ["Mo", 0.8096, 0.979, 0.0682], ["Te", 0.4786, 0.6458, 0.9984], ["Te", 0.4776, 0.6485, 0.1363], ["Mo", 0.6444, 0.1469, 0.0672], ["Te", 0.3088, 0.8126, 0.9984], ["Te", 0.3121, 0.814, 0.1365], ["Mo", 0.8121, 0.4802, 0.0685], ["Te", 0.4776, 0.1473, 0.9984], ["Te", 0.4774, 0.1468, 0.1358], ["Mo", 0.9773, 0.813, 0.0688], ["Te", 0.6459, 0.4808, 0.9996], ["Te", 0.6452, 0.4807, 0.137], ["Mo", 0.9771, 0.3125, 0.0681], ["Te", 0.6444, 0.9795, 0.9984], ["Te", 0.6398, 0.9777, 0.1348], ["N", 0.7672, 0.6748, 0.72], ["Nb", 0.7016, 0.4775, 0.4276], ["O", 0.8834, 0.2458, 0.484], ["O", 0.1738, 0.2804, 0.7089], ["O", 0.5671, 0.4331, 0.5545], ["O", 0.8564, 0.8254, 0.3883], ["N", 0.9788, 0.1368, 0.8064], ["O", 0.2409, 0.1851, 0.4313], ["O", 0.0264, 0.159, 0.4863], ["Nb", 0.5009, 0.7625, 0.5864], ["O", 0.2312, 0.4835, 0.359], ["Nb", 0.0923, 0.0383, 0.4862], ["O", 0.9125, 0.8607, 0.6387], ["N", 0.1371, 0.7016, 0.3765], ["Nb", 0.8654, 0.4772, 0.6039], ["O", 0.5398, 0.3904, 0.2641], ["O", 0.0067, 0.356, 0.7693], ["O", 0.8055, 0.4472, 0.2602], ["O", 0.2239, 0.8022, 0.6865], ["Nb", 0.3921, 0.1942, 0.462], ["O", 0.0012, 0.7103, 0.8344], ["N", 0.5758, 0.7505, 0.3867], ["O", 0.4798, 0.5971, 0.5779], ["Nb", 0.529, 0.0548, 0.4077], ["N", 0.006, 0.292, 0.2834], ["Nb", 0.6128, 0.9267, 0.7023], ["Nb", 0.8065, 0.9775, 0.798], ["O", 0.212, 0.9459, 0.3435], ["Nb", 0.384, 0.9782, 0.5355], ["Nb", 0.1942, 0.6137, 0.3319], ["Nb", 0.7138, 0.2412, 0.5015], ["N", 0.7474, 0.0669, 0.7484], ["O", 0.8314, 0.0028, 0.5652], ["Nb", 0.8994, 0.7704, 0.4534], ["N", 0.7798, 0.0907, 0.2323], ["Nb", 0.2227, 0.9372, 0.7135], ["O", 0.0766, 0.0541, 0.5696], ["Nb", 0.5453, 0.2774, 0.5823], ["O", 0.5453, 0.9916, 0.3461], ["N", 0.8869, 0.9245, 0.4849], ["O", 0.4539, 0.4721, 0.3717], ["O", 0.9434, 0.0369, 0.7109], ["O", 0.7929, 0.5566, 0.6403], ["N", 0.0922, 0.9443, 0.426], ["O", 0.7105, 0.8425, 0.7378], ["N", 0.007, 0.8457, 0.524], ["O", 0.7266, 0.946, 0.855], ["Nb", 0.1745, 0.5188, 0.5913], ["O", 0.3837, 0.2914, 0.7202], ["N", 0.9789, 0.4627, 0.3538], ["Nb", 0.7884, 0.5302, 0.7141], ["Nb", 0.05, 0.8707, 0.8092], ["O", 0.6506, 0.3847, 0.3575], ["O", 0.1897, 0.6503, 0.5465], ["O", 0.5464, 0.8844, 0.2533], ["Nb", 0.1157, 0.2985, 0.3312], ["O", 0.8271, 0.3908, 0.682], ["Nb", 0.8344, 0.0582, 0.4971], ["O", 0.2489, 0.2335, 0.8156], ["Nb", 0.2397, 0.0939, 0.5947], ["Nb", 0.5375, 0.8171, 0.4545], ["O", 0.5682, 0.2867, 0.6539], ["Nb", 0.1012, 0.7429, 0.5302], ["Nb", 0.227, 0.1007, 0.3624], ["N", 0.186, 0.5696, 0.7187], ["N", 0.3618, 0.7332, 0.3214], ["O", 0.4843, 0.5465, 0.4725], ["O", 0.4474, 0.2117, 0.8055], ["O", 0.2219, 0.8917, 0.5731], ["Nb", 0.1865, 0.8574, 0.413], ["O", 0.6389, 0.4276, 0.7436], ["N", 0.0363, 0.8548, 0.7331], ["O", 0.2433, 0.3989, 0.4546], ["O", 0.5025, 0.6106, 0.283], ["O", 0.3928, 0.0726, 0.7131], ["O", 0.1367, 0.284, 0.9041], ["Nb", 0.524, 0.7708, 0.3052], ["O", 0.4739, 0.7073, 0.7183], ["Nb", 0.8899, 0.8538, 0.7092], ["O", 0.2431, 0.4343, 0.6307], ["O", 0.6412, 0.2197, 0.7488], ["N", 0.7566, 0.2395, 0.3062], ["Nb", 0.7495, 0.1957, 0.7039], ["O", 0.6947, 0.0887, 0.5228], ["Nb", 0.3264, 0.7152, 0.6937], ["Nb", 0.6555, 0.3308, 0.2918], ["O", 0.2704, 0.3615, 0.283], ["O", 0.7431, 0.7228, 0.566], ["O", 0.3648, 0.6748, 0.4405], ["Nb", 0.0118, 0.4587, 0.7173], ["N", 0.6497, 0.0705, 0.6596], ["Nb", 0.0136, 0.2054, 0.7325], ["O", 0.41, 0.0937, 0.5957], ["Nb", 0.3732, 0.5312, 0.4209], ["N", 0.1018, 0.5633, 0.2664], ["O", 0.0836, 0.9938, 0.8633], ["O", 0.4544, 0.8934, 0.7212], ["Nb", 0.6453, 0.0762, 0.2813], ["O", 0.718, 0.9263, 0.3163], ["N", 0.0347, 0.7144, 0.4578], ["O", 0.4817, 0.9413, 0.4634], ["Nb", 0.5061, 0.2426, 0.7246], ["O", 0.1845, 0.0201, 0.6606], ["Nb", 0.8916, 0.8823, 0.5656], ["N", 0.9493, 0.6006, 0.5574], ["O", 0.1029, 0.1329, 0.3344], ["N", 0.5211, 0.1711, 0.513], ["O", 0.8517, 0.6067, 0.3913], ["N", 0.5799, 0.7765, 0.5151], ["N", 0.7164, 0.9741, 0.4363], ["Nb", 0.973, 0.5538, 0.414], ["Nb", 0.7455, 0.8853, 0.3814], ["O", 0.9424, 0.5588, 0.7486], ["O", 0.2239, 0.944, 0.7896], ["N", 0.2715, 0.0928, 0.5159], ["N", 0.7346, 0.6285, 0.4726], ["N", 0.3377, 0.6817, 0.6236], ["N", 0.8034, 0.4251, 0.4574], ["O", 0.4872, 0.5124, 0.6782], ["O", 0.9399, 0.2681, 0.6836], ["O", 0.3611, 0.2323, 0.3319], ["O", 0.2618, 0.8658, 0.4811], ["Nb", 0.9351, 0.4041, 0.2891], ["N", 0.5461, 0.1529, 0.2592], ["Nb", 0.4351, 0.4312, 0.3021], ["Nb", 0.0656, 0.3413, 0.4663], ["O", 0.1173, 0.3999, 0.5399], ["Nb", 0.599, 0.5943, 0.5299], ["N", 0.3432, 0.2676, 0.6093], ["Nb", 0.3334, 0.365, 0.6653], ["O", 0.539, 0.5768, 0.7913], ["O", 0.0364, 0.2775, 0.3969], ["N", 0.7265, 0.3294, 0.5675], ["O", 0.4553, 0.8916, 0.5628], ["O", 0.6182, 0.8374, 0.6369], ["N", 0.3791, 0.071, 0.4122], ["Nb", 0.5839, 0.638, 0.7315], ["O", 0.5278, 0.3566, 0.4499], ["O", 0.8932, 0.8755, 0.7965], ["O", 0.0583, 0.4867, 0.4549], ["O", 0.0297, 0.4885, 0.6302], ["O", 0.6672, 0.1984, 0.4257], ["Nb", 0.1114, 0.1611, 0.8514], ["H", 0.8694, 0.1558, 0.2428], ["H", 0.4524, 0.1097, 0.2516], ["H", 0.1462, 0.5851, 0.232], ["H", 0.7764, 0.0068, 0.2281], ["H", 0.3731, 0.2238, 0.81], ["H", 0.9811, 0.641, 0.8105], ["H", 0.4208, 0.1265, 0.8158], ["H", 0.2004, 0.37, 0.8981]]}, "structure_after_r2scan": {"lattice_angstrom": [[12.271, 0.0, 0.0], [-6.135, 10.627, 0.0], [0.0, 0.0, 26.125]], "sites_fractional": [["Mo", 0.1334, 0.6036, 0.0633], ["Te", 0.8006, 0.2661, 0.9918], ["Te", 0.8011, 0.2684, 0.13], ["Mo", 0.3011, 0.9309, 0.0621], ["Te", 0.968, 0.6007, 0.9926], ["Te", 0.9645, 0.5996, 0.1315], ["Mo", 0.1344, 0.0994, 0.0614], ["Te", 0.7999, 0.7642, 0.9915], ["Te", 0.7988, 0.7655, 0.1308], ["Mo", 0.3014, 0.4315, 0.062], ["Te", 0.9669, 0.0977, 0.9922], ["Te", 0.9667, 0.098, 0.1296], ["Mo", 0.4637, 0.7625, 0.0612], ["Te", 0.1338, 0.4376, 0.9955], ["Te", 0.1325, 0.4318, 0.1302], ["Mo", 0.4667, 0.2644, 0.0619], ["Te", 0.1339, 0.9308, 0.9936], ["Te", 0.1331, 0.9317, 0.1303], ["Mo", 0.6335, 0.6, 0.0612], ["Te", 0.3021, 0.265, 0.9932], ["Te", 0.3005, 0.2647, 0.1311], ["Mo", 0.8011, 0.9303, 0.0605], ["Te", 0.4656, 0.5975, 0.9923], ["Te", 0.4668, 0.5985, 0.1308], ["Mo", 0.6352, 0.1006, 0.0614], ["Te", 0.2987, 0.765, 0.9926], ["Te", 0.3018, 0.7667, 0.132], ["Mo", 0.8019, 0.4336, 0.0609], ["Te", 0.4669, 0.0979, 0.9929], ["Te", 0.4678, 0.0981, 0.1302], ["Mo", 0.9644, 0.7644, 0.0618], ["Te", 0.6332, 0.432, 0.9928], ["Te", 0.6345, 0.4328, 0.1299], ["Mo", 0.9651, 0.2644, 0.0612], ["Te", 0.6323, 0.931, 0.9926], ["Te", 0.6328, 0.9297, 0.1281], ["N", 0.7768, 0.6913, 0.7198], ["Nb", 0.7006, 0.4832, 0.4282], ["O", 0.8849, 0.255, 0.4883], ["O", 0.1775, 0.2945, 0.7105], ["O", 0.567, 0.4424, 0.5562], ["O", 0.8582, 0.8325, 0.3913], ["N", 0.9843, 0.1462, 0.8063], ["O", 0.2407, 0.1967, 0.4347], ["O", 0.028, 0.1698, 0.4887], ["Nb", 0.504, 0.7741, 0.5884], ["O", 0.2359, 0.4989, 0.3625], ["Nb", 0.096, 0.051, 0.4881], ["O", 0.9231, 0.8726, 0.6404], ["N", 0.1374, 0.711, 0.3798], ["Nb", 0.8636, 0.4806, 0.605], ["O", 0.5439, 0.4094, 0.2681], ["O", 0.9979, 0.3601, 0.7693], ["O", 0.8139, 0.46, 0.2606], ["O", 0.2302, 0.8103, 0.6924], ["Nb", 0.3936, 0.2039, 0.4632], ["O", 0.002, 0.7212, 0.8365], ["N", 0.5738, 0.7538, 0.3901], ["O", 0.48, 0.6082, 0.5788], ["Nb", 0.5293, 0.0644, 0.4057], ["N", 0.0004, 0.2954, 0.2869], ["Nb", 0.6163, 0.9356, 0.7054], ["Nb", 0.8108, 0.9884, 0.7999], ["O", 0.2105, 0.9549, 0.3464], ["Nb", 0.3862, 0.9888, 0.5365], ["Nb", 0.1988, 0.6277, 0.3339], ["Nb", 0.7209, 0.2515, 0.5017], ["N", 0.7456, 0.077, 0.7528], ["O", 0.8333, 0.0116, 0.5679], ["Nb", 0.8992, 0.7769, 0.4558], ["N", 0.7723, 0.1038, 0.2312], ["Nb", 0.2326, 0.9479, 0.7185], ["O", 0.0774, 0.0615, 0.5712], ["Nb", 0.542, 0.2835, 0.5833], ["O", 0.5478, 0.0009, 0.3444], ["N", 0.8921, 0.9351, 0.4877], ["O", 0.4579, 0.4866, 0.3723], ["O", 0.9419, 0.0495, 0.7103], ["O", 0.7955, 0.5665, 0.6401], ["N", 0.0937, 0.9539, 0.4293], ["O", 0.7145, 0.8537, 0.7393], ["N", 0.0032, 0.8478, 0.5275], ["O", 0.7322, 0.9539, 0.857], ["Nb", 0.1764, 0.5307, 0.5936], ["O", 0.3836, 0.2968, 0.72], ["N", 0.9835, 0.4767, 0.355], ["Nb", 0.7916, 0.5429, 0.7136], ["Nb", 0.0552, 0.8836, 0.8129], ["O", 0.6527, 0.3955, 0.3599], ["O", 0.1958, 0.6645, 0.5492], ["O", 0.5409, 0.897, 0.2525], ["Nb", 0.1173, 0.3106, 0.3324], ["O", 0.8288, 0.4021, 0.6829], ["Nb", 0.8347, 0.0651, 0.4994], ["O", 0.2546, 0.2433, 0.8189], ["Nb", 0.239, 0.0984, 0.5973], ["Nb", 0.5435, 0.8302, 0.4567], ["O", 0.5724, 0.295, 0.654], ["Nb", 0.1021, 0.753, 0.532], ["Nb", 0.2271, 0.1128, 0.3646], ["N", 0.1881, 0.5752, 0.7209], ["N", 0.3643, 0.7505, 0.3253], ["O", 0.4907, 0.563, 0.4734], ["O", 0.4615, 0.2393, 0.806], ["O", 0.2234, 0.903, 0.5753], ["Nb", 0.1899, 0.8701, 0.4145], ["O", 0.6342, 0.4491, 0.739], ["N", 0.0463, 0.8726, 0.7357], ["O", 0.2494, 0.4188, 0.4572], ["O", 0.4998, 0.6257, 0.2826], ["O", 0.4037, 0.0837, 0.7161], ["O", 0.1318, 0.2983, 0.9021], ["Nb", 0.5258, 0.7892, 0.3033], ["O", 0.4812, 0.716, 0.72], ["Nb", 0.8999, 0.8707, 0.7115], ["O", 0.2463, 0.446, 0.6315], ["O", 0.6529, 0.2465, 0.7509], ["N", 0.7537, 0.2498, 0.3082], ["Nb", 0.754, 0.2063, 0.7076], ["O", 0.6915, 0.0911, 0.5211], ["Nb", 0.3317, 0.7216, 0.6975], ["Nb", 0.6613, 0.3496, 0.292], ["O", 0.2687, 0.374, 0.2855], ["O", 0.743, 0.731, 0.5702], ["O", 0.3675, 0.6894, 0.4436], ["Nb", 0.0135, 0.47, 0.718], ["N", 0.6513, 0.0812, 0.664], ["Nb", 0.0167, 0.2173, 0.7337], ["O", 0.4113, 0.1028, 0.5978], ["Nb", 0.3796, 0.5504, 0.4215], ["N", 0.1081, 0.572, 0.268], ["O", 0.0849, 0.0045, 0.8657], ["O", 0.4585, 0.8996, 0.7262], ["Nb", 0.6421, 0.0943, 0.2791], ["O", 0.714, 0.9236, 0.3157], ["N", 0.0367, 0.7239, 0.4598], ["O", 0.483, 0.9508, 0.4608], ["Nb", 0.5108, 0.2556, 0.7251], ["O", 0.1946, 0.0293, 0.6636], ["Nb", 0.8923, 0.8904, 0.569], ["N", 0.9547, 0.6039, 0.5592], ["O", 0.1024, 0.1445, 0.3379], ["N", 0.5193, 0.1771, 0.5141], ["O", 0.8529, 0.6162, 0.3941], ["N", 0.5891, 0.7934, 0.5178], ["N", 0.7208, 0.9815, 0.4361], ["Nb", 0.9742, 0.5645, 0.4166], ["Nb", 0.7422, 0.8861, 0.3815], ["O", 0.9452, 0.5709, 0.7487], ["O", 0.2299, 0.9545, 0.7936], ["N", 0.2727, 0.1019, 0.5176], ["N", 0.7379, 0.637, 0.4758], ["N", 0.3426, 0.6945, 0.6267], ["N", 0.801, 0.4295, 0.4584], ["O", 0.4866, 0.5205, 0.6794], ["O", 0.9388, 0.2744, 0.6836], ["O", 0.3587, 0.2434, 0.3347], ["O", 0.265, 0.8765, 0.4835], ["Nb", 0.9405, 0.4176, 0.2903], ["N", 0.5502, 0.1802, 0.2579], ["Nb", 0.437, 0.4516, 0.3024], ["Nb", 0.0716, 0.3518, 0.4683], ["O", 0.1191, 0.4119, 0.5426], ["Nb", 0.6013, 0.6043, 0.532], ["N", 0.3452, 0.2745, 0.6104], ["Nb", 0.335, 0.3749, 0.6658], ["O", 0.5528, 0.5958, 0.7942], ["O", 0.0411, 0.2923, 0.4001], ["N", 0.7252, 0.3354, 0.5671], ["O", 0.4585, 0.9023, 0.563], ["O", 0.6215, 0.8502, 0.6387], ["N", 0.3793, 0.0809, 0.413], ["Nb", 0.5917, 0.6455, 0.7328], ["O", 0.5276, 0.3677, 0.4523], ["O", 0.8984, 0.8875, 0.7964], ["O", 0.0532, 0.492, 0.4575], ["O", 0.0307, 0.4974, 0.633], ["O", 0.6686, 0.2037, 0.4265], ["Nb", 0.1158, 0.1739, 0.8538], ["H", 0.8644, 0.1653, 0.2396], ["H", 0.4629, 0.1486, 0.243], ["H", 0.1487, 0.591, 0.2326], ["H", 0.7636, 0.0216, 0.2185], ["H", 0.3815, 0.2408, 0.8125], ["H", 0.9846, 0.6547, 0.8114], ["H", 0.4576, 0.1691, 0.8243], ["H", 0.2008, 0.384, 0.9004]]}, "definitions": "The barrier for holes is the channel's valence edge less the insulator's, and that for electrons is the insulator's conduction edge less the channel's. By our own rule, the glass's valence edge passes over one filled level for every 20 anions, which in oxides usually puts it 0.2 to 0.7 eV under the highest, and with nitrogen can put it further. Its conduction edge passes over up to as many empty levels that are spread over fewer than ten atoms.", "run_times": ["r²SCAN and HSE06 on the channel in our DFT code, 2 runs (3 to 12 atoms): 17 to 235 s each on 16 vCPUs (AMD EPYC, Intel Xeon).", "melt, quench and vibrations of the glass with PET-MAD, 6 runs (102 atoms): 967 to 1,585 s each on 4 vCPUs (AMD EPYC, Intel Xeon).", "r²SCAN relaxation of the glass in our DFT code, 6 runs (102 atoms): 136 to 446 s each on 16 vCPUs (AMD EPYC).", "levels of the glass in our DFT code, once with HSE06 and twice with dielectric-dependent PBE0, 6 runs (102 atoms): 248 to 392 s each on 16 vCPUs (AMD EPYC).", "melt and quench of the film with PET-MAD, 16 runs (151 atoms): 1,880 to 4,474 s each on 4 vCPUs (AMD EPYC).", "relaxation of the sheet on the film with PET-MAD and D3, 16 runs (187 atoms): 391 to 806 s each on 4 vCPUs (AMD EPYC).", "r²SCAN+rVV10 relaxation of the stack in our DFT code, 16 runs (187 atoms): 112 to 681 s each on 16 vCPUs (AMD EPYC, Intel Xeon)."]}